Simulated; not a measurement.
{"material": "amorphous Si₄₆B₃₁Ti₁₄Al₉ oxide", "family": "silicate glasses and oxynitrides", "design": {"base": "Si", "second": "Al", "second_percent": 9, "third": "B", "third_percent": 31, "fourth": "Ti", "fourth_percent": 14, "nitrogen": 0}, "nominal_atomic_percent": {"Al": 3.21, "B": 11.07, "O": 64.29, "Si": 16.43, "Ti": 5.0}, "method": "One cell of this glass, which learned potentials quenched from the melt and DFT then relaxed. One cell's values scatter about the glass's. Springs kept the hot anions from pairing. So fast a quench leaves more disorder than a real glass has, and the composition may really crystallise or unmix. VASP then calculated the cells in r²SCAN+rVV10 at one k-point, without spin. A cell counts as relaxed if no force is over 0.15 eV/Å. A learned potential proposes how the ions follow a strain or a field, and directions in which it slides are pinned. That can leave one cell's modulus a fifth too high. The moduli are Voigt's averages, an upper bound. Neighbours are counted within 1.32 times the cation's usual distance to its three nearest anions, and their means are over the cations. The mean bond length averages each kind of bond's median. The formation energy is from the elements' crystals and molecules, whose runs had their own cutoff and k-meshes, with no correction. The electrons' responses are plain r²SCAN's. The spectrum is of independent electrons on a finer mesh, with the empty bands raised by HSE06's shift. Tauc's line is fitted where α is 30,000 to 200,000 per cm, and no gap is given where it ends well below the cells' lowest transitions. The index is at 633 nm, from ε∞ in a finite field, with that spectrum's dispersion.", "check_against_measurements": {"summary": "Against measurements on dense films and bulk glasses of oxides and oxynitrides, this method's mean error, and its root-mean-square error in a change, were: density 1% low and 5% (45 cases); Young's modulus 18% low and 21% (29 cases); index 1% high and 3% (34 cases); dielectric constant κ 3% low and 37% (76 cases); Tauc gap 13% low and 23% (31 cases, and 1 with no value). Over amorphous materials of all sorts, they were 1% high and 2% for 50 bond lengths, and 1% high and 13% for 53 coordination numbers. No formation energy or thermal conductivity was compared.", "properties": {"density": {"bar": "met", "least_change_taken_as_resolved": "12%"}, "Young's modulus": {"bar": "missed, with an error in a change of 21% (23% among films), against a bar of 11% and 64% for predicting no change", "least_change_taken_as_resolved": "26%"}, "refractive index": {"bar": "missed, with an error in a change of 4.1% among films, against a bar of 3.5% and 19% for predicting no change", "least_change_taken_as_resolved": "7%"}, "dielectric constant κ": {"bar": "missed, with an error in a change of 37% (45% among films), against a bar of 15% and 90% for predicting no change", "least_change_taken_as_resolved": "57%"}, "Tauc gap": {"bar": "missed, with an error in a change of 23%, against a bar of 9% and 39% for predicting no change", "least_change_taken_as_resolved": "26%"}, "mean bond length": {"bar": "missed, with an error in a change of 2.7% among films, against a bar of 2% and 22% for predicting no change", "least_change_taken_as_resolved": "4%"}, "mean coordination number": {"bar": "missed, with an error in a change of 13% (15% among films), against a bar of 10% and 69% for predicting no change", "least_change_taken_as_resolved": "17%"}}}, "atoms_in_the_cell": {"Al": 3, "B": 11, "O": 63, "Si": 16, "Ti": 5}, "density_g_per_cm3": 2.466, "youngs_modulus_gpa": 53.667, "mean_coordination": 3.829, "mean_bond_length_angstrom": 1.61, "formation_energy_ev_per_atom": -2.882, "static_dielectric_constant": 5.347, "refractive_index": 1.606, "bulk_modulus_gpa": 36.581, "shear_modulus_gpa": 21.373, "electronic_dielectric_constant": 2.528, "hse06_gap_between_levels_at_gamma_ev": 5.074, "failures": [], "structure_from_the_learned_potential": {"cubic_cell_side_angstrom": 10.889, "positions_angstrom": {"Al": [[7.708, 3.5, 8.192], [4.838, 0.865, 9.341], [8.841, 2.687, 0.678]], "B": [[10.225, 8.97, 0.143], [9.228, 4.685, 9.477], [4.764, 3.414, 8.327], [5.684, 0.148, 6.674], [1.145, 2.721, 9.825], [9.729, 6.609, 10.62], [6.422, 8.232, 8.344], [8.171, 0.891, 6.92], [0.142, 2.521, 7.593], [7.145, 5.177, 5.549], [3.147, 9.519, 2.755]], "O": [[4.239, 4.64, 0.464], [8.415, 6.617, 0.152], [9.336, 0.442, 6.22], [8.737, 8.753, 5.942], [3.694, 10.644, 9.967], [1.517, 4.864, 6.652], [8.775, 4.938, 8.228], [0.943, 5.133, 3.931], [7.312, 7.317, 7.898], [3.754, 3.683, 7.463], [4.281, 9.193, 3.413], [4.593, 3.521, 2.993], [5.049, 8.122, 8.19], [6.332, 0.773, 10.253], [1.175, 7.305, 5.563], [5.487, 9.159, 0.275], [0.25, 9.953, 0.07], [10.192, 5.461, 10.076], [5.888, 5.019, 5.085], [6.016, 3.789, 8.265], [4.921, 10.264, 5.842], [5.181, 7.673, 5.318], [7.817, 0.952, 3.953], [3.55, 5.71, 5.649], [2.802, 1.564, 3.431], [2.055, 9.958, 3.459], [7.482, 7.903, 2.219], [9.47, 3.623, 4.172], [6.746, 9.428, 4.204], [8.131, 1.847, 7.815], [1.087, 1.482, 10.364], [3.075, 9.468, 1.4], [9.28, 9.612, 3.29], [0.695, 1.302, 7.334], [2.062, 3.629, 10.281], [8.9, 9.271, 0.549], [5.156, 0.873, 7.652], [6.802, 5.37, 1.838], [4.453, 6.254, 3.206], [7.793, 6.325, 5.453], [2.324, 8.35, 7.702], [9.513, 1.125, 0.313], [3.647, 2.108, 1.022], [7.274, 10.57, 1.755], [7.445, 2.371, 1.68], [3.37, 6.069, 8.297], [8.537, 3.59, 10.026], [0.347, 3.137, 8.784], [10.234, 3.058, 6.632], [10.503, 7.644, 7.62], [0.679, 0.836, 2.009], [7.812, 4.034, 6.109], [3.324, 8.014, 10.129], [6.958, 9.352, 8.953], [0.55, 0.866, 4.665], [9.305, 6.036, 2.55], [10.111, 5.558, 5.843], [7.089, 0.151, 6.432], [0.615, 9.767, 6.37], [4.344, 2.634, 9.501], [10.561, 7.688, 10.749], [5.373, 1.075, 2.801], [10.163, 3.578, 1.473]], "Si": [[0.913, 8.259, 6.881], [5.242, 9.158, 4.696], [7.985, 6.452, 1.714], [8.269, 9.305, 2.103], [0.122, 0.367, 6.143], [0.829, 5.734, 5.434], [3.523, 7.67, 8.559], [0.135, 0.646, 0.489], [1.492, 0.583, 3.375], [4.802, 6.205, 4.795], [4.097, 2.035, 2.594], [3.068, 5.087, 7.05], [3.536, 3.294, 10.827], [3.879, 9.342, 10.888], [9.42, 4.069, 5.713], [7.002, 1.133, 2.589]], "Ti": [[5.054, 4.988, 2.078], [8.802, 7.225, 6.805], [6.936, 10.075, 10.624], [8.265, 10.163, 4.786], [10.333, 4.584, 2.905]]}}, "structure_relaxed_by_dft": {"cubic_cell_side_angstrom": 10.849, "positions_angstrom": {"Al": [[7.652, 3.508, 8.142], [4.789, 0.867, 9.318], [8.774, 2.7, 0.656]], "B": [[10.22, 8.944, 0.149], [9.209, 4.683, 9.399], [4.72, 3.386, 8.257], [5.657, 0.155, 6.665], [1.127, 2.769, 9.801], [9.745, 6.58, 10.572], [6.455, 8.244, 8.352], [8.142, 0.883, 6.927], [0.14, 2.538, 7.562], [7.082, 5.16, 5.519], [3.107, 9.467, 2.732]], "O": [[4.271, 4.639, 0.452], [8.44, 6.564, 0.18], [9.312, 0.421, 6.245], [8.754, 8.7, 5.968], [3.654, 10.585, 9.917], [1.467, 4.871, 6.65], [8.744, 4.939, 8.147], [0.964, 5.071, 3.904], [7.39, 7.33, 8.001], [3.696, 3.604, 7.388], [4.254, 9.207, 3.401], [4.542, 3.517, 2.994], [5.093, 8.091, 8.152], [6.263, 0.817, 10.274], [1.163, 7.281, 5.496], [5.474, 9.138, 0.281], [0.262, 9.948, 0.055], [10.191, 5.451, 9.977], [5.856, 5.015, 4.958], [5.96, 3.809, 8.191], [4.884, 10.233, 5.839], [5.049, 7.634, 5.309], [7.788, 0.929, 3.988], [3.49, 5.596, 5.549], [2.769, 1.532, 3.404], [1.993, 9.894, 3.42], [7.447, 7.858, 2.212], [9.422, 3.571, 4.119], [6.723, 9.336, 4.246], [8.096, 1.855, 7.805], [1.066, 1.537, 10.356], [3.044, 9.383, 1.378], [9.251, 9.551, 3.318], [0.718, 1.321, 7.319], [2.061, 3.668, 10.252], [8.898, 9.23, 0.577], [5.134, 0.898, 7.637], [6.822, 5.306, 1.853], [4.399, 6.267, 3.131], [7.699, 6.325, 5.535], [2.382, 8.281, 7.621], [9.434, 1.133, 0.271], [3.636, 2.106, 1.008], [7.262, 10.529, 1.779], [7.415, 2.373, 1.703], [3.445, 6.005, 8.208], [8.482, 3.612, 9.966], [0.329, 3.166, 8.75], [10.187, 3.044, 6.585], [10.525, 7.561, 7.608], [0.605, 0.853, 2.018], [7.748, 3.997, 6.048], [3.347, 7.938, 10.064], [6.932, 9.413, 8.92], [0.528, 0.856, 4.662], [9.295, 6.021, 2.6], [10.041, 5.536, 5.762], [7.065, 0.13, 6.439], [0.637, 9.726, 6.382], [4.314, 2.635, 9.456], [10.57, 7.666, 10.705], [5.351, 1.07, 2.808], [10.122, 3.585, 1.412]], "Si": [[0.949, 8.207, 6.845], [5.192, 9.121, 4.693], [7.984, 6.41, 1.731], [8.25, 9.254, 2.115], [0.136, 0.362, 6.148], [0.811, 5.708, 5.39], [3.574, 7.606, 8.494], [0.103, 0.675, 0.483], [1.448, 0.566, 3.359], [4.726, 6.175, 4.724], [4.07, 2.022, 2.587], [3.041, 5.025, 6.986], [3.534, 3.306, 10.784], [3.859, 9.28, 10.834], [9.358, 4.034, 5.659], [6.983, 1.13, 2.618]], "Ti": [[5.058, 4.965, 2.074], [8.805, 7.166, 6.839], [6.909, 10.091, 10.607], [8.245, 10.087, 4.816], [10.307, 4.542, 2.881]]}}, "run_times": ["melt and quench on the learned potential PET-MAD-S 1.6 (with VASP's single points, to correct its pressure), 6 runs (98 to 101 atoms): 6,265 to 8,090 s each on 4 vCPUs (AMD EPYC).", "r²SCAN+rVV10 relaxation in VASP, 6 runs (98 to 101 atoms): 427 to 2,849 s each on 16 vCPUs (AMD EPYC).", "r²SCAN response to a field in VASP, 4 runs (98 to 101 atoms): 1,541 to 2,054 s each on 16 vCPUs (AMD EPYC).", "r²SCAN response to a field in VASP (again, by damped steps, as the Born charges had missed their sum rule), 3 runs (98 to 101 atoms): 1,457 to 3,091 s each on 16 vCPUs (AMD EPYC).", "r²SCAN+rVV10 force constants in VASP, 4 runs (98 to 101 atoms): 548 to 911 s each on 16 vCPUs (AMD EPYC).", "r²SCAN+rVV10 elastic constants in VASP, 5 runs (98 to 101 atoms): 1,032 to 1,222 s each on 16 vCPUs (AMD EPYC).", "HSE06 levels in VASP, 4 runs (98 to 101 atoms): 158 to 163 s each on 16 vCPUs (AMD EPYC).", "r²SCAN optical spectrum in VASP, 4 runs (98 to 101 atoms): 334 to 849 s each on 16 vCPUs (AMD EPYC, Intel Xeon).", "r²SCAN+rVV10 elastic constants in VASP, with no result: 1,262 s on 16 vCPUs (AMD EPYC)."]}